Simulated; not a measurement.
{"material": "amorphous SiO₂/largely crystalline HfO₂ with an oxide layer of 75% V and 25% Lu", "family": "dipole layers between amorphous silica and largely crystalline hafnia", "design": {"dopant": "Lu", "codopant": "V", "share": 75}, "added_cations_1e14_per_cm2": {"Lu": 1.81, "V": 5.44}, "method": "Learned potentials made this structure. NEP89 quenched the two films, and PET-MAD relaxed them, and then, with every mass set to 25 u, melted the middle of the stack at 5000 K, held it at 3200 K for 4.5 ps, cooled it to 1400 K in 9 ps and then to 100 K, and relaxed it. r²SCAN at 500 eV (PAW, Γ point, dipole correction) then relaxed it for up to 12 steps, towards 0.12 eV/Å. Atoms tagged 0 stayed where the potentials put them, and those tagged 2 moved as one body. The undoped stacks' and crystalline oxides' values were calculated beforehand in the DFT code, with the same PAW files. A threshold shift is the vacuum step of a blank, which is the same stack with a layer of HfO₂, less this stack's.", "check_against_measurements": "This method missed its check: for six elements, differences between mean shifts were 0.32 V off, where 0.25 was allowed and predicting no change gives 0.44. That supports a large change's direction, and not its size. The other quantities are unchecked. No measured shift was compared for Lu. No measured shift was compared for V.", "limits": "There is no silicon channel, gate metal or fixed charge, and the layer was put at the interface by hand. The potentials have no explicit long-range electrostatics. PET-MAD's energies favour large dipoles more than r²SCAN's do, so it probably exaggerates differences between layers. The slab's free faces can set its gap. The melt's height is fixed by an assumed volume for each oxide, which the added thickness mostly repeats.", "note": "This is one small glass. Its step scatters from glass to glass by 0.6 to 1.2 V, depending on the layer, so only the mean of many is a prediction. A state's shares are as the DFT code divides it among the atoms, and another division would give other shares.", "zero_of_the_shifts": "The blank only adds HfO₂ to HfO₂, which should shift nothing, yet its vacuum step lies 0.26 ± 0.05 V from that of the stack with no layer, for an unknown cause. So the zero of these shifts is unsure by about that much, and those from the blank were mostly more negative than the measured ones. This layer's mean shift is negative from the blank and positive from the stack with no layer, so the calculation doesn't show which way it moves a threshold.", "threshold_shift_of_all_cells_V": {"mean": -0.112, "standard_error": 0.066, "cells": 127, "mean_from_the_stack_with_no_layer": 0.15}, "r2SCAN": {"vacuum_step_hafnia_less_silica_eV": -1.631, "slab_gap_eV": 2.306, "highest_filled_state_shares": {"O": 0.92, "Si": 0.03, "Hf": 0.0, "V": 0.0, "Lu": 0.05}, "lowest_empty_state_shares": {"O": 0.3, "Si": 0.0, "Hf": 0.05, "V": 0.64, "Lu": 0.0}, "threshold_shift_V": 1.084, "largest_force_left_eV_per_angstrom": 0.111, "dopants": {"Lu": {"effective_coordination_number": 4.15, "oxygen_bond_angstrom": 2.137, "share_of_its_oxygens_on_Si": 0.62, "share_of_its_oxygens_on_Hf": 0.0}, "V": {"effective_coordination_number": 3.74, "oxygen_bond_angstrom": 1.698, "share_of_its_oxygens_on_Si": 0.21, "share_of_its_oxygens_on_Hf": 0.62}}, "Si_O_Si_bridges": 41, "oxygens_on_one_Si": 14, "O_O_bonds": 0}, "structure_from_the_learned_potentials": {"cell_angstrom": [10.5, 10.5, 30.0], "elements": "O O Si Si O O O O O Si O O O Si Si Si O O Si O Si O O Si O Si O Si O O O O O O O Si Si O Si O Si Si Si O O O Si Si O Si O O O O Si O O Si O O O O O O Si O O O O O Si O Hf O O O O Hf Hf Hf O O O O O Hf O Hf O Hf O O O O Hf Hf O O Hf O O O Hf Hf Hf O O O O Hf O O Hf O O Hf Hf O O O O O O O O Hf O Hf O O O O Hf O O O Hf Hf O Hf O O Hf O O O O V O O O O V O Lu Lu O V O O V V O O V O O O O O", "tags": "01011100010100111110101100111011011000000010000101000001101110110101001122121222111121212111222212121112122211222112112212211112111212212221121211111111111111111111111111", "positions_angstrom": [[4.548, 9.423, 6.377], [9.847, 3.792, 9.305], [1.286, 8.733, 8.986], [0.659, 3.95, 10.188], [3.79, 1.692, 13.293], [2.307, 1.402, 10.588], [8.358, 1.677, 8.547], [8.595, 7.397, 7.84], [8.01, 4.345, 7.652], [5.179, 7.306, 9.924], [7.079, 8.586, 5.887], [0.445, 2.886, 11.431], [4.397, 6.359, 8.764], [4.321, 5.8, 7.267], [5.897, 10.224, 10.85], [4.031, 0.114, 13.487], [8.682, 8.999, 9.875], [9.76, 3.069, 15.789], [9.549, 4.472, 15.002], [0.946, 1.65, 8.529], [8.259, 7.481, 9.451], [2.76, 8.645, 8.298], [5.995, 1.045, 9.85], [4.087, 3.1, 12.577], [8.089, 6.135, 5.661], [7.242, 4.876, 6.308], [7.382, 10.326, 11.525], [3.173, 2.554, 9.831], [4.368, 7.021, 11.274], [6.336, 0.711, 5.405], [5.371, 8.975, 9.933], [5.364, 3.768, 13.268], [6.229, 2.314, 7.445], [5.58, 0.694, 18.472], [2.663, 3.904, 12.897], [0.662, 1.818, 6.918], [0.393, 9.435, 6.311], [3.767, 2.085, 8.379], [6.037, 2.273, 5.847], [2.039, 2.406, 6.342], [8.977, 3.139, 8.116], [6.831, 1.205, 8.445], [0.914, 0.787, 9.952], [0.237, 0.528, 6.012], [6.647, 10.227, 7.824], [4.456, 2.57, 5.706], [3.451, 2.866, 6.962], [8.931, 10.034, 11.116], [1.895, 8.942, 5.87], [0.213, 6.796, 10.725], [9.952, 2.892, 6.833], [6.951, 3.549, 5.335], [3.434, 4.455, 7.244], [9.718, 8.455, 5.718], [8.378, 7.651, 6.253], [4.242, 3.038, 10.956], [2.113, 3.755, 9.524], [3.227, 8.516, 6.724], [9.884, 0.755, 10.495], [0.782, 5.317, 10.961], [4.706, 10.392, 14.947], [3.613, 6.975, 6.397], [8.952, 1.172, 17.453], [6.756, 6.926, 9.703], [6.135, 9.835, 6.327], [9.104, 6.616, 10.559], [0.512, 7.299, 9.163], [9.034, 0.671, 14.842], [0.296, 9.447, 7.924], [5.799, 5.492, 6.701], [8.739, 1.826, 15.997], [1.375, 9.731, 10.207], [1.424, 0.178, 23.135], [5.259, 8.933, 22.656], [7.186, 2.252, 19.211], [0.056, 0.182, 24.608], [1.271, 7.409, 20.869], [9.261, 1.928, 24.235], [1.423, 7.178, 23.134], [9.261, 8.927, 24.238], [3.202, 0.74, 17.244], [8.578, 6.827, 17.462], [3.849, 2.706, 19.159], [5.654, 5.953, 18.911], [5.304, 7.181, 24.614], [7.4, 7.0, 19.113], [8.116, 0.178, 24.663], [4.776, 5.751, 20.589], [2.536, 1.928, 22.851], [2.466, 7.459, 19.123], [8.031, 4.959, 19.098], [6.116, 3.774, 20.948], [0.056, 7.181, 24.608], [8.116, 3.679, 24.662], [4.008, 8.927, 24.239], [6.672, 7.179, 23.14], [1.183, 1.82, 18.963], [0.009, 5.434, 22.651], [2.472, 0.233, 19.214], [7.784, 1.929, 22.852], [0.734, 7.106, 17.934], [8.969, 7.674, 20.119], [6.239, 3.902, 15.022], [1.424, 3.679, 23.134], [5.198, 9.05, 20.449], [8.115, 7.178, 24.665], [5.304, 0.18, 24.612], [7.785, 5.43, 22.851], [7.487, 8.811, 14.227], [5.322, 1.746, 20.372], [7.786, 8.928, 22.852], [5.304, 3.68, 24.614], [4.008, 5.428, 24.24], [3.839, 9.081, 18.654], [1.273, 3.407, 20.977], [4.009, 1.927, 24.241], [7.644, 0.25, 18.66], [6.36, 7.198, 21.023], [0.009, 8.933, 22.651], [5.258, 5.433, 22.657], [3.866, 7.534, 20.679], [0.056, 3.68, 24.606], [2.863, 3.679, 24.662], [0.074, 4.646, 18.454], [7.165, 9.917, 16.728], [10.456, 1.766, 20.582], [2.953, 5.398, 19.678], [6.673, 0.178, 23.14], [6.511, 0.199, 20.95], [2.421, 3.484, 17.104], [9.906, 8.839, 15.381], [2.864, 0.178, 24.663], [5.041, 9.944, 16.857], [0.009, 1.933, 22.649], [2.537, 8.929, 22.848], [1.205, 0.207, 21.039], [9.26, 5.428, 24.236], [6.672, 3.679, 23.14], [5.257, 1.934, 22.656], [1.788, 3.882, 19.133], [8.011, 4.783, 14.713], [2.863, 7.178, 24.661], [10.414, 8.85, 20.557], [2.536, 5.429, 22.85], [3.349, 6.916, 14.523], [3.925, 0.288, 20.642], [4.888, 10.197, 12.144], [1.055, 3.21, 13.012], [10.446, 4.366, 13.639], [7.248, 2.351, 15.744], [9.032, 3.257, 20.879], [5.15, 8.044, 16.365], [10.103, 6.029, 17.488], [9.735, 9.616, 12.421], [0.435, 10.105, 13.928], [2.947, 7.688, 12.603], [4.838, 2.77, 16.232], [4.172, 6.698, 15.99], [3.115, 6.632, 17.3], [5.274, 5.374, 15.898], [7.683, 3.669, 20.023], [3.684, 2.445, 17.344], [2.635, 9.728, 13.414], [1.263, 9.216, 18.993], [8.34, 9.503, 15.351], [0.978, 1.778, 13.8], [9.226, 0.171, 20.014], [6.641, 8.876, 18.984], [1.018, 7.587, 11.859], [10.36, 5.616, 15.816]]}, "structure_after_r2SCAN": {"cell_angstrom": [10.5, 10.5, 30.0], "elements": "O O Si Si O O O O O Si O O O Si Si Si O O Si O Si O O Si O Si O Si O O O O O O O Si Si O Si O Si Si Si O O O Si Si O Si O O O O Si O O Si O O O O O O Si O O O O O Si O Hf O O O O Hf Hf Hf O O O O O Hf O Hf O Hf O O O O Hf Hf O O Hf O O O Hf Hf Hf O O O O Hf O O Hf O O Hf Hf O O O O O O O O Hf O Hf O O O O Hf O O O Hf Hf O Hf O O Hf O O O O V O O O O V O Lu Lu O V O O V V O O V O O O O O", "tags": "01011100010100111110101100111011011000000010000101000001101110110101001122121222111121212111222212121112122211222112112212211112111212212221121211111111111111111111111111", "positions_angstrom": [[4.548, 9.423, 6.377], [9.818, 3.801, 9.316], [1.286, 8.733, 8.986], [0.641, 3.965, 10.17], [3.815, 1.85, 13.192], [2.304, 1.424, 10.585], [8.358, 1.677, 8.547], [8.595, 7.397, 7.84], [8.01, 4.345, 7.652], [5.173, 7.318, 9.907], [7.079, 8.586, 5.887], [0.451, 2.905, 11.431], [4.397, 6.359, 8.764], [4.321, 5.8, 7.267], [5.873, 10.241, 10.831], [3.963, 0.27, 13.412], [8.701, 9.0, 9.889], [9.634, 3.4, 15.688], [9.437, 4.76, 14.828], [0.946, 1.65, 8.529], [8.258, 7.489, 9.449], [2.76, 8.645, 8.298], [5.984, 1.065, 9.845], [4.058, 3.266, 12.479], [8.089, 6.135, 5.661], [7.242, 4.876, 6.308], [7.358, 10.325, 11.509], [3.145, 2.58, 9.799], [4.348, 7.055, 11.251], [6.336, 0.711, 5.405], [5.347, 8.994, 9.919], [5.308, 4.004, 13.135], [6.229, 2.314, 7.445], [5.343, 1.178, 18.262], [2.634, 4.052, 12.823], [0.662, 1.818, 6.918], [0.393, 9.435, 6.311], [3.767, 2.085, 8.379], [6.037, 2.273, 5.847], [2.039, 2.406, 6.342], [8.977, 3.139, 8.116], [6.831, 1.205, 8.445], [0.917, 0.791, 9.949], [0.237, 0.528, 6.012], [6.647, 10.227, 7.824], [4.456, 2.57, 5.706], [3.451, 2.866, 6.962], [8.919, 10.054, 11.115], [1.895, 8.942, 5.87], [0.2, 6.801, 10.717], [9.952, 2.892, 6.833], [6.951, 3.549, 5.335], [3.434, 4.455, 7.244], [9.718, 8.455, 5.718], [8.378, 7.651, 6.253], [4.225, 3.131, 10.874], [2.073, 3.761, 9.479], [3.227, 8.516, 6.724], [9.886, 0.759, 10.485], [0.778, 5.328, 10.943], [4.589, 10.549, 14.886], [3.613, 6.975, 6.397], [8.807, 1.586, 17.397], [6.75, 6.956, 9.698], [6.135, 9.835, 6.327], [9.094, 6.615, 10.556], [0.512, 7.299, 9.163], [8.963, 0.924, 14.813], [0.296, 9.447, 7.924], [5.799, 5.492, 6.701], [8.629, 2.138, 15.891], [1.394, 9.739, 10.203], [1.15, 0.661, 22.884], [4.985, 9.415, 22.404], [6.942, 2.76, 18.932], [-0.219, 0.665, 24.356], [0.966, 7.864, 20.613], [8.987, 2.411, 23.984], [1.149, 7.661, 22.882], [8.987, 9.409, 23.986], [2.98, 1.136, 17.039], [8.329, 7.355, 17.146], [3.62, 3.163, 18.931], [5.423, 6.343, 18.675], [5.03, 7.664, 24.362], [7.104, 7.49, 18.766], [7.842, 0.661, 24.412], [4.532, 6.204, 20.35], [2.262, 2.411, 22.6], [2.192, 7.893, 18.894], [7.862, 5.475, 18.818], [5.878, 4.256, 20.701], [-0.218, 7.664, 24.357], [7.841, 4.162, 24.411], [3.734, 9.41, 23.988], [6.398, 7.661, 22.889], [0.94, 2.289, 18.713], [-0.266, 5.917, 22.399], [2.197, 0.69, 18.979], [7.51, 2.411, 22.6], [0.52, 7.632, 17.572], [8.661, 8.256, 19.744], [6.155, 4.204, 14.877], [1.149, 4.161, 22.883], [4.901, 9.504, 20.244], [7.841, 7.66, 24.413], [5.03, 0.663, 24.361], [7.51, 5.912, 22.599], [7.452, 9.034, 14.217], [5.064, 2.232, 20.127], [7.512, 9.41, 22.6], [5.03, 4.163, 24.363], [3.734, 5.911, 23.989], [3.569, 9.515, 18.448], [1.021, 3.885, 20.706], [3.734, 2.41, 23.989], [7.417, 0.72, 18.542], [6.101, 7.674, 20.75], [-0.265, 9.416, 22.4], [4.984, 5.916, 22.405], [3.587, 7.981, 20.452], [-0.219, 4.162, 24.355], [2.589, 4.162, 24.411], [-0.108, 5.19, 18.221], [7.06, 10.325, 16.631], [10.208, 2.268, 20.336], [2.704, 5.842, 19.482], [6.399, 0.66, 22.889], [6.262, 0.669, 20.692], [2.258, 3.884, 16.848], [9.86, 9.128, 15.415], [2.59, 0.661, 24.411], [4.913, 10.23, 16.811], [-0.266, 2.416, 22.398], [2.263, 9.412, 22.596], [0.954, 0.696, 20.788], [8.986, 5.911, 23.985], [6.398, 4.162, 22.889], [4.983, 2.416, 22.405], [1.583, 4.333, 18.85], [7.908, 5.07, 14.499], [2.588, 7.661, 24.41], [10.139, 9.34, 20.312], [2.262, 5.912, 22.598], [3.413, 7.262, 14.447], [3.67, 0.763, 20.398], [4.828, 10.222, 12.116], [1.022, 3.382, 12.984], [10.388, 4.57, 13.515], [7.142, 2.651, 15.592], [8.756, 3.747, 20.602], [5.167, 8.297, 16.387], [9.875, 6.534, 17.225], [9.713, 9.701, 12.452], [0.379, 10.335, 13.949], [2.94, 7.923, 12.486], [4.674, 3.056, 15.99], [4.146, 6.998, 15.947], [2.956, 7.003, 17.155], [5.183, 5.626, 15.855], [7.425, 4.19, 19.733], [3.507, 2.815, 17.108], [2.533, 9.956, 13.343], [0.994, 9.673, 18.764], [8.267, 9.746, 15.354], [0.968, 2.006, 13.868], [8.964, 0.651, 19.902], [6.258, 9.352, 18.712], [0.998, 7.622, 11.83], [10.164, 5.992, 15.603]]}, "run_times": ["melt and quench of 2 cells with the learned potential PET-MAD, 64 runs (170 atoms): 2,165 to 5,495 s each on 4 vCPUs (AMD EPYC, Intel Xeon).", "r²SCAN relaxation, 128 runs (170 atoms): 115 to 897 s each on 16 vCPUs (AMD EPYC, Intel Xeon).", "HSE06 single point, 4 runs (170 atoms): 672 to 1,406 s each on 16 vCPUs (AMD EPYC, Intel Xeon)."]}